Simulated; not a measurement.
{"formula": "Zr5ZnSn3", "space_group": "P6_3/mcm", "property": "vacancy", "of": {"defect": "Zn vacancy", "charge": 0}, "method": {"name": "r²SCAN supercell, relaxed in a fixed cell", "program": "dft", "known_error": "In 25 pure metals the vacancy's energy was 0.3 eV from the measured one on average and up to 1.1 eV off; no alloy or metallic compound was checked, and of magnetic compounds only two oxides, whose O vacancies were 0.3 and 0.9 eV too high."}, "notes": ["It is in a supercell of 54 atoms that repeats every 10.5 Å.", "In the compound the chemical potential of Zn is at most its element's, and wherever it is lower, the vacancy costs less by as much.", "The values leave out spin–orbit coupling."], "structure": {"cell": {"a": 8.674, "c": 5.889}, "sites": [["Zr", "4d", "1/3", "2/3", 0], ["Zr", "6g", 0.2663, 0, 0.25], ["Zn", "2b", 0, 0, 0], ["Sn", "6g", 0.6148, 0, 0.25]], "relaxed_in": "r²SCAN", "starting_structure": "a calculated one from the Materials Project"}, "values": {"formation_energy_with_its_atom_put_in_its_element_eV": 1.1, "the_same_with_no_atom_moved_eV": 1.22, "element_as": "hcp Zn (space group P6_3/mmc)", "change_of_net_moment_muB": 0.0}, "ground_state": {"method": "r²SCAN", "program": "dft", "energy_above_hull_meV_per_atom": 0, "magnetic_order": "none"}, "notes_on_the_results": {"notes": ["Relaxing moves the nearest atoms: 6 Zr by 0.10 Å inwards; 2 Zn by 0.11 Å outwards.", "A learned potential (PET-OMat) gave DFT its first guess, and found no other low minimum by pushing the atoms around this vacancy."]}, "run_times": {"this_property": ["The learned potential PET-OMat, relaxations of a supercell with a vacancy (53 atoms, 1 defect position): 24 s on 16 vCPUs (AMD EPYC).", "r²SCAN relaxation in a fixed cell, 2 runs (3×3×3 k-mesh, 4 steps): 28 s (53 atoms) and 29 s (54 atoms) on 16 vCPUs (AMD EPYC).", "r²SCAN single point, 5 runs: from 18 s (18 atoms, 384 k-points) to 50 s (53 atoms, 3×3×3 k-mesh, spin-polarised) on 16 vCPUs (AMD EPYC), summing to 2.8 min.", "r²SCAN single point (18 atoms, 81 k-points): 16 s on 4 vCPUs (AMD EPYC).", "Together these used 68 vCPU-minutes.", "Its runs, timed or not, include those on the perfect crystal, but not any shared ones behind its element's energy."]}}